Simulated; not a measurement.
{"formula": "Zn4B6O13", "space_group": "I-43m", "property": "point defect", "of": {"defect": "Si on B's site"}, "method": {"name": "r²SCAN supercell at one k-point, searched from several starting structures in PBEsol, corrected for its size, and set against HSE06's band edges", "program": "VASP 6.6.1, with our DFT code for the band edges and the permittivity, and pydefect 0.10.1 for the correction"}, "notes": ["Charges from +1 to −1 were calculated, in a supercell of 92 atoms whose images lie 10.6 Å apart. There, at one mean-value k-point, away from Γ, VASP relaxed eleven defect structures with PBEsol, and then, with r²SCAN, the best at each charge that the defect held. A relaxation stops, often at its first step in the second functional, once it is predicted to gain under 4 meV more in the first or 8 meV in the second, and that gain is counted. One that runs out of steps may have up to 50 meV left. The size correction (after Kumagai and Oba) uses a static permittivity of 7.3.", "The remaining notes are on the crystal's structure and ground state.", "The gap in r²SCAN is typically 20 to 30% too narrow, by our tests."], "caution": "Some of these results are doubtful; see the notes after them.", "values": {"host_band_gap_eV": 5.48, "stable_charges": null, "transition_levels": [{"charges": "+1/0", "above_valence_band_eV": null, "below_conduction_band_eV": null}, {"charges": "0/-1", "above_valence_band_eV": null, "below_conduction_band_eV": null}], "formation_energy_with_fermi_level_at_valence_band_top_eV": {"+1": -2.63, "0": null, "-1": 7.45}, "formation_energy_with_fermi_level_in_mid_gap_eV": 0.11, "growth_for_these_energies": {"favours_the_defect": "most", "chemical_potentials_from_elements_at_0_K_eV": {"Si": -2.29, "B": -1.51}, "in_equilibrium_with": ["elemental Zn", "solid SiO₂ from the Materials Project", "solid Zn₂SiO₄ from the Materials Project"]}, "unpaired_electrons": {"+1": 0, "0": 1, "-1": 0}}, "structure": {"cell": {"a": 7.462}, "sites": [["Zn", "8c", 0.1527, 0.1527, 0.1527], ["B", "12d", 0.25, 0.5, 0], ["O", "2a", 0, 0, 0], ["O", "24g", 0.14, 0.14, 0.4151]], "relaxed_in": "r²SCAN", "starting_structure": "a measured one from the Crystallography Open Database"}, "ground_state": {"method": "r²SCAN", "program": "our DFT code", "energy_above_hull_meV_per_atom": 0, "magnetic_order": "none"}, "notes_on_the_results": {"notes": ["Aligned by the mean electrostatic potential, HSE06's valence-band top lies 0.92 eV below r²SCAN's, and its conduction-band bottom 0.46 eV above r²SCAN's, whose gap is 4.10 eV with the supercell's settings. Unless it is said below, a deep level stays put while those edges move, so its depth changes by that edge's shift.", "The charges' crossing (+1/−1) lies 5.04 eV above the valence-band top.", "At a charge of +1, it has 4 O at 1.60 Å, where B had 4 O at 1.47 Å. At a charge of −1, it has 4 O at 1.61 Å, where B had 4 O at 1.47 Å, and one O atom has moved 1.4 Å away from the defect's site. At a charge of 0 the defect has the localised electron. 36% of its orbital is on one Zn, with 22% on one O nearby. The Zn's 4 bonds to O, of 1.93 to 2.02 Å, lengthen by between 0.10 and 0.31 Å.", "The following capture's numbers are only for information, and aren't settled, since the energy of one of its two charges isn't. At a charge of 0 the defect can capture a hole from the valence-band top, which frees 4.90 eV. The atoms then move, by 2.9 amu^½ Å in mass-weighted distance, and give 1.53 eV to phonons, so the emission peaks at 3.37 eV. Of that relaxation, 0.31 eV is the correction for the cell's size, mostly for the ions' polarisation beyond it. The motion and its forces are only those within the cell. By the forces that set off that motion, the phonons' mean energy is 52 meV, and so the Huang–Rhys factor is 29. That makes the band 0.66 eV wide at half its height in the cold, and 0.76 eV at 300 K. The two states' parabolas cross 1.9 eV up, which is the classical barrier to capture without light. Any error in HSE06's gap passes into these energies.", "At a charge of 0 the electron is loosely trapped. In our tests such ones came out up to 1.1 eV deeper than in HSE06, so that charge's energy and levels aren't settled.", "These numbers aren't settled, and are only for information. The charges that came out stable are +1, 0 and −1. With the Fermi level at the valence-band top, the formation energy came out at 2.27 eV at a charge of 0. A localised carrier's energy is from an orbital of the distorted cell without it, and moves with its band edge from r²SCAN to HSE06. Counted from the valence-band top, the runs put the level (+1/0) at 4.90 eV and the level (0/−1) at 5.18 eV.", "O₂ is taken as no richer than at 1000 K and 1 bar, and all else is at 0 K. With the Fermi level less than 2.63 eV above the valence-band top its energy is below zero, so it would form until it had pushed the Fermi level back.", "Only the nearest neighbours are listed, so longer bonds may be left out. HSE06 often makes so wide a gap too narrow, by a few tenths of an eV or, in the widest, by over 2 eV, so levels may lie further from one edge or both than is given, and one just inside the true gap may be missed. The edges' error also passes into the formation energies of charged states, and of those with a shallow or localised carrier."], "on_the_method": {"known_error": "Twenty donors' levels were 0.15 eV from measured ones on average, but the seven deeper than 0.1 eV were 0.4 off and the worst 1.4; formation energies were 0.5 eV off for Schottky and Frenkel pairs, nearly all in halides, and a like calculation of neutral oxygen vacancies was 0.8 eV off."}}, "run_times": {"this_property": ["Our DFT code, r²SCAN single point (23 atoms, 4×4×4 k-mesh): 10 s on 4 vCPUs (AMD EPYC).", "Our DFT code, HSE06 single point with band energies (23 atoms, 3×3×3 k-mesh, bands at 1 k-point): 18 s on 16 vCPUs (AMD EPYC).", "Our DFT code, r²SCAN single point with band energies (23 atoms, 5×5×5 k-mesh, bands at 4 k-points): 12 s on 4 vCPUs (AMD EPYC).", "Our DFT code, r²SCAN DFPT Γ-point phonons, permittivity and Born charges with their ground state (23 atoms, 4×4×4 k-mesh, further k-points of its own for the field's response): 81 s on 4 vCPUs (AMD EPYC 9R45).", "pydefect, finite-size charge corrections, 13 runs: 2 to 6 s each on 4 vCPUs (AMD EPYC), summing to 34 s.", "Its runs, timed or not, include those on the perfect crystal, and any on an element, but not those behind its hull of competing phases."]}}